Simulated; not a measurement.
{"formula": "MnFe7", "space_group": "I4/mmm", "property": "relaxed structure and formation energy", "method": {"name": "r²SCAN", "program": "dft", "known_error": "On magnetic metals in our tests, it missed measured formation enthalpies by 0.08 eV per atom and volumes by 2% on average. Its competing phases and elements may have used one too. Put on one zero, their energies agreed within 0.13 meV per atom in nine of ten, but about one magnetic run in fifty ended in another state."}, "notes": ["A learned potential took the relaxation's first steps, and DFT finished it. No distortion of lower symmetry was looked for, except any that an order of spins or orbitals brings, so the crystal may be unstable against one.", "The hull is built from a list of measured and predicted phases of these elements, in the same method. Most of those were relaxed by a learned potential and then loosely by DFT, which in a few left the potential's cell as it was.", "In our tests the cohesive energies of 22 transition metals missed by 0.4 eV per atom on average, and a compound carries its elements' errors in proportion.", "The states at the Fermi level are averaged over about 0.1 eV.", "A label such as Fe1 counts that element's sites, in the structure's order.", "The formation energy is relative to antiferromagnetic δ-Mn (lower in r²SCAN than its usual form) and ferromagnetic bcc Fe.", "r²SCAN puts the magnetic metals Cr, Fe and Co too low in energy beside many of their compounds, so one that has been made can seem unstable, most of all where that element is among its competing phases. In our tests, the formation energies of CoSb, Co₂P, Zr₂Co, HfCo₂, FeGe, FeSi and Cr₃Si lay about 0.1 to 0.2 eV per atom above measured ones, but those of Pt's alloys with Cr or Fe (CrPt₃, FePt, FePt₃ and Fe₃Pt) lay about as far below.", "r²SCAN can give a metal moments that are too large, or that the real one lacks, and can choose the wrong order."], "caution": "Some of these results are doubtful; see the notes after them.", "values": {"formation_energy_eV_per_atom": 0.059, "energy_above_hull_meV_per_atom": 59, "cohesive_energy_eV_per_atom": 4.43, "band_gap_eV": 0.0, "states_at_fermi_level_per_eV_per_atom": 0.66, "unenhanced_sommerfeld_coefficient_mJ_per_K2_per_mol_of_atoms": 1.55, "density_g_per_cm3": 7.59, "volume_Å3_per_atom": 12.19, "magnetic_order": "ferromagnetic", "kind_of_order_is_decided_in_this_method": true, "net_moment_μB_per_formula_unit": 22.35, "dimensions_of_bonding": 3, "is_polar": false, "nearest_neighbours_Å": {"Fe–Fe": 2.47, "Mn–Fe": 2.54}, "neighbours": {"Mn": "14 Fe (8 at 2.54, 2 at 2.88 and 4 at 2.90 Å)", "Fe1": "10 Fe (8 at 2.54 and 2 at 2.92 Å) and 4 Mn at 2.90 Å", "Fe2": "13 Fe (8 at 2.47 to 2.49 and 5 at 2.90 to 2.92 Å) and 1 Mn at 2.88 Å", "Fe3": "11 Fe at 2.47 to 2.90 Å and 2 Mn at 2.54 Å"}, "lowest_mixture_of_other_formulas": [{"formula": "Fe", "share_of_atoms": 0.875}, {"formula": "Mn", "share_of_atoms": 0.125}], "energy_above_that_mixture_meV_per_atom": 59}, "structure": {"cell": {"a": 4.098, "c": 11.614}, "sites": [["Mn", "2a", 0, 0, 0], ["Fe", "2b", 0, 0, 0.5], ["Fe", "4e", 0, 0, 0.2483], ["Fe", "8g", 0, 0.5, 0.1295]], "relaxed_in": "r²SCAN", "before_relaxation": {"source": "a calculated one from the Alexandria database", "space_group": "I4/mmm", "cell": {"a": 3.999, "c": 11.308}, "sites": [["Mn", "2a", 0, 0, 0], ["Fe", "2b", 0, 0, 0.5], ["Fe", "4e", 0, 0, 0.2495], ["Fe", "8g", 0, 0.5, 0.1235]]}}, "notes_on_the_results": {"notes": ["Another structure of this formula, one built by analogy with a form of Fe₇Co, in space group Im-3m, lies 5 meV per atom above the crystal, which counts as a tie, and has nearly the same volume.", "The relaxed crystal is itself among the listed phases, one from Alexandria."]}, "run_times": {"relaxation_and_ground_state": ["The learned potential PET-OMat, first guess at the structure, which DFT may not use (8 atoms): 12 s on 4 vCPUs (AMD EPYC).", "r²SCAN single point, 20 runs (spin-polarised): from 7 s (8 atoms, 100 k-points) to 26 s (16 atoms, 256 k-points, light settings) on 4 vCPUs (AMD EPYC), summing to 5.4 min.", "r²SCAN single point, 16 runs (16 atoms, 256 k-points, spin-polarised, light settings): 9 to 17 s each on 16 vCPUs (AMD EPYC), summing to 3.5 min.", "r²SCAN relaxation, 4 runs (spin-polarised): from 9 s (8 atoms, 400 k-points, 7 steps) to 35 s (16 atoms, 200 k-points, 11 steps) on 16 vCPUs (AMD EPYC), summing to 77 s.", "r²SCAN single point, 2 runs (spin-polarised, light settings): 29 s (8 atoms, 512 k-points) and 35 s (16 atoms, 256 k-points) on 4 vCPUs (AMD EPYC).", "r²SCAN single point with band energies (8 atoms, 864 k-points, bands at 187 k-points, spin-polarised): 13 s on 16 vCPUs (AMD EPYC).", "Together these used 1.8 vCPU-hours."]}}